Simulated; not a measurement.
{"material": "amorphous Ge₁₅As₉Se₆₉S₇", "family": "selector and phase-change alloys", "design": {"base": "Se", "second": "Ge", "second_percent": 15, "third": "As", "third_percent": 9, "fourth": "S", "fourth_percent": 7}, "nominal_atomic_percent": {"As": 9.0, "Ge": 15.0, "S": 7.0, "Se": 69.0}, "method": "One cell of this glass, which learned potentials quenched from the melt and DFT then relaxed. One cell's values scatter about the glass's. The melts were cooled under a load, which was chosen to bring six trial glasses near their measured densities. So fast a quench leaves more disorder than a real glass has, and the composition may really crystallise or unmix. VASP then calculated the cells in r²SCAN+rVV10 at one k-point, without spin. A cell counts as relaxed if no force is over 0.15 eV/Å. A learned potential proposes how the ions follow a strain or a field, and directions in which it slides are pinned. That can leave one cell's modulus a fifth too high. The moduli are Voigt's averages, an upper bound. Neighbours are counted within 0.4 Å of the sum of their covalent radii but not across four-membered rings, and their means are over the atoms. The mean bond length averages each kind of bond's median. The formation energy is from the elements' crystals and molecules, whose runs had their own cutoff and k-meshes, with no correction. The electrons' responses are plain r²SCAN's. The spectrum is of independent electrons on a finer mesh, with the empty bands raised by HSE06's shift. Tauc's line is fitted where α is 100,000 to 400,000 per cm. The index is at 1550 nm, from that spectrum alone. The index leaves out the defects' absorption, below the Tauc gap or under 0.25 eV in r²SCAN. A nearly gapless cell's index can be a fifth from the others'.", "check_against_measurements": {"summary": "Against measurements on chalcogenide films and glasses, this method's mean error, and its root-mean-square error in a change, were: density 3% low and 4% (32 cases, and 1 with no value); Young's modulus 14% low and 20% (32 cases); index 7% high and 11% (18 cases); dielectric constant κ 4% high and 24% (8 cases, and 2 with no value); Tauc gap 22% low and 29% (27 cases). Over amorphous materials of all sorts, they were 1% high and 2% for 50 bond lengths, and 1% high and 13% for 53 coordination numbers. Between like materials the Tauc gap did no better than predicting no change. There were too few cases to judge dielectric constant κ. No formation energy or thermal conductivity was compared.", "properties": {"density": {"bar": "met", "least_change_taken_as_resolved": "10%"}, "Young's modulus": {"bar": "missed, with an error in a change of 20%, against a bar of 13% and 44% for predicting no change", "least_change_taken_as_resolved": "22%"}, "refractive index": {"bar": "missed, with an error in a change of 11%, against a bar of 3.5% and 22% for predicting no change", "least_change_taken_as_resolved": "13%"}, "mean bond length": {"bar": "missed, with an error in a change of 2.7% among films, against a bar of 2% and 22% for predicting no change", "least_change_taken_as_resolved": "4%"}, "mean coordination number": {"bar": "missed, with an error in a change of 13% (15% among films), against a bar of 10% and 69% for predicting no change", "least_change_taken_as_resolved": "17%"}}, "failed": {"Tauc gap, between like materials": "an error in a change of 29%, against a bar of 9% and 24% for predicting no change"}}, "atoms_in_the_cell": {"As": 10, "Ge": 15, "S": 7, "Se": 70}, "density_g_per_cm3": 4.134, "youngs_modulus_gpa": 14.406, "mean_coordination": 2.392, "mean_bond_length_angstrom": 2.369, "formation_energy_ev_per_atom": -0.095, "static_dielectric_constant": 8.116, "refractive_index": 2.509, "tauc_gap_ev": 1.88, "bulk_modulus_gpa": 12.196, "shear_modulus_gpa": 5.527, "electronic_dielectric_constant": 6.317, "hse06_gap_between_levels_at_gamma_ev": 2.133, "failures": [], "structure_from_the_learned_potential": {"cubic_cell_side_angstrom": 14.544, "positions_angstrom": {"As": [[5.474, 4.546, 9.096], [7.463, 13.463, 10.156], [4.881, 4.338, 3.717], [1.447, 6.805, 4.234], [1.195, 13.534, 5.94], [10.843, 10.721, 13.746], [2.76, 1.58, 8.565], [7.084, 0.254, 5.696], [4.889, 1.477, 1.182], [6.509, 9.59, 10.242]], "Ge": [[12.316, 8.743, 5.349], [12.855, 4.374, 8.583], [6.955, 12.778, 0.697], [5.925, 11.925, 7.791], [14.242, 2.453, 0.292], [0.016, 5.789, 0.588], [10.632, 6.932, 7.657], [1.414, 8.114, 13.068], [9.871, 13.771, 3.667], [14.336, 11.222, 12.76], [4.198, 7.514, 10.044], [7.478, 6.456, 2.778], [12.798, 13.373, 4.14], [8.911, 5.332, 10.364], [6.211, 9.78, 2.909]], "S": [[11.244, 12.092, 3.118], [12.329, 6.492, 9.03], [14.194, 7.849, 14.415], [9.201, 0.568, 2.01], [3.676, 5.356, 10.231], [5.375, 13.92, 6.925], [8.047, 12.022, 8.51]], "Se": [[4.663, 8.648, 1.538], [10.722, 4.335, 11.595], [10.126, 4.947, 0.689], [1.838, 12.791, 3.741], [2.252, 2.535, 3.926], [7.303, 4.339, 3.806], [0.723, 7.584, 10.835], [8.616, 1.526, 7.12], [13.176, 8.815, 3.095], [4.223, 5.383, 5.811], [8.962, 5.288, 7.992], [13.248, 5.334, 2.511], [8.929, 7.709, 10.737], [5.908, 7.931, 8.489], [13.92, 3.042, 2.61], [8.848, 8.052, 13.052], [11.617, 2.903, 10.006], [7.956, 10.867, 1.72], [4.918, 11.249, 4.283], [6.965, 4.147, 10.966], [1.238, 2.586, 10.143], [2.317, 11.917, 7.321], [4.513, 2.13, 4.588], [1.99, 10.397, 13.245], [12.624, 0.737, 0.055], [12.431, 3.606, 6.353], [10.233, 0.116, 8.037], [7.859, 11.97, 12.061], [11.094, 8.33, 13.625], [2.317, 5.702, 1.19], [5.236, 8.456, 11.972], [9.612, 0.03, 10.295], [13.048, 0.191, 12.37], [13.841, 4.32, 13.43], [1.394, 12.859, 9.278], [2.985, 6.368, 13.579], [5.613, 13.942, 2.242], [0.922, 9.026, 3.514], [5.374, 10.119, 6.321], [2.944, 0.319, 0.37], [10.203, 9.257, 8.083], [2.238, 8.769, 9.525], [14.134, 1.999, 6.419], [5.888, 1.722, 13.533], [0.083, 13.976, 2.696], [13.645, 12.339, 6.069], [11.114, 6.682, 5.385], [10.597, 10.279, 5.964], [0.275, 6.714, 6.364], [1.83, 2.08, 13.836], [3.645, 7.48, 4.958], [14.162, 8.903, 6.818], [1.43, 3.436, 5.952], [9.014, 13.904, 0.17], [3.096, 14.286, 10.073], [7.303, 8.218, 4.342], [9.709, 6.782, 2.078], [4.796, 11.304, 9.79], [6.042, 6.817, 0.874], [12.962, 11.265, 0.153], [5.013, 2.186, 9.264], [8.259, 12.812, 5.101], [5.823, 12.266, 13.219], [13.166, 10.084, 11.019], [0.676, 4.532, 8.948], [11.41, 0.647, 4.767], [8.031, 2.43, 14.046], [11.243, 11.374, 11.451], [8.176, 4.859, 13.889], [0.469, 13.485, 12.339]]}}, "structure_relaxed_by_dft": {"cubic_cell_side_angstrom": 14.501, "positions_angstrom": {"As": [[5.436, 4.518, 9.098], [7.455, 13.379, 10.106], [4.91, 4.278, 3.832], [1.472, 6.71, 4.206], [1.244, 13.449, 5.901], [10.803, 10.761, 13.664], [2.744, 1.572, 8.662], [7.072, 0.268, 5.682], [4.873, 1.462, 1.125], [6.536, 9.553, 10.167]], "Ge": [[12.334, 8.703, 5.342], [12.773, 4.315, 8.558], [6.931, 12.751, 0.639], [5.88, 11.879, 7.753], [14.197, 2.486, 0.324], [0.028, 5.81, 0.621], [10.619, 6.896, 7.624], [1.402, 8.116, 13.024], [9.837, 13.725, 3.641], [14.297, 11.203, 12.669], [4.16, 7.526, 9.942], [7.45, 6.468, 2.778], [12.776, 13.302, 4.096], [8.877, 5.401, 10.348], [6.194, 9.799, 2.891]], "S": [[11.191, 12.033, 3.077], [12.309, 6.454, 9.017], [14.138, 7.873, 14.389], [9.095, 0.564, 1.997], [3.589, 5.378, 10.121], [5.369, 13.907, 6.939], [8.022, 11.937, 8.458]], "Se": [[4.615, 8.652, 1.566], [10.692, 4.37, 11.552], [10.104, 4.996, 0.666], [1.863, 12.695, 3.694], [2.266, 2.482, 3.916], [7.333, 4.354, 3.861], [0.757, 7.524, 10.784], [8.648, 1.545, 7.053], [13.148, 8.783, 3.068], [4.236, 5.369, 5.898], [8.917, 5.274, 7.979], [13.196, 5.348, 2.535], [8.968, 7.781, 10.706], [5.935, 7.879, 8.423], [13.925, 3.072, 2.655], [8.798, 8.044, 13.041], [11.442, 2.882, 9.941], [7.936, 10.844, 1.665], [4.907, 11.291, 4.253], [6.874, 4.35, 11.029], [1.164, 2.513, 10.221], [2.335, 11.812, 7.292], [4.508, 2.025, 4.603], [2.008, 10.407, 13.153], [12.567, 0.777, 0.181], [12.394, 3.582, 6.301], [10.217, 0.09, 7.976], [7.822, 11.895, 12.024], [11.035, 8.361, 13.623], [2.339, 5.706, 1.178], [5.252, 8.393, 11.886], [9.604, 0.003, 10.237], [12.814, 0.159, 12.44], [13.79, 4.343, 13.412], [1.369, 12.793, 9.217], [2.911, 6.302, 13.476], [5.597, 13.884, 2.211], [0.937, 8.961, 3.517], [5.292, 10.093, 6.278], [2.925, 0.282, 0.338], [10.234, 9.228, 8.059], [2.212, 8.844, 9.524], [14.083, 1.966, 6.431], [5.929, 1.668, 13.447], [0.118, 13.934, 2.685], [13.61, 12.28, 6.034], [11.142, 6.62, 5.37], [10.583, 10.227, 5.926], [0.323, 6.621, 6.377], [1.801, 2.068, 13.792], [3.74, 7.371, 4.796], [14.188, 8.815, 6.822], [1.45, 3.382, 5.963], [9.012, 13.866, 0.15], [3.104, 14.139, 10.051], [7.328, 8.264, 4.318], [9.672, 6.829, 2.069], [4.755, 11.232, 9.75], [6.037, 6.863, 0.863], [12.934, 11.279, 0.111], [4.938, 2.197, 9.526], [8.248, 12.775, 5.122], [5.766, 12.251, 13.138], [13.13, 10.001, 10.955], [0.624, 4.455, 9.007], [11.41, 0.653, 4.702], [8.034, 2.452, 14.021], [11.21, 11.319, 11.333], [8.102, 4.898, 13.88], [0.331, 13.502, 12.217]]}}, "run_times": ["melt and quench on a learned NEP in LAMMPS, and an anneal on PET-MAD-S 1.6, 6 runs (98 to 102 atoms): 680 to 751 s each on 4 vCPUs (Intel Xeon).", "r²SCAN+rVV10 relaxation in VASP, 6 runs (98 to 102 atoms): 417 to 1,526 s each on 16 vCPUs (AMD EPYC).", "r²SCAN response to a field in VASP, 3 runs (98 to 102 atoms): 2,212 to 2,568 s each on 16 vCPUs (AMD EPYC).", "r²SCAN+rVV10 force constants in VASP, 3 runs (98 to 102 atoms): 590 to 783 s each on 16 vCPUs (AMD EPYC, Intel Xeon).", "r²SCAN+rVV10 elastic constants in VASP, 6 runs (98 to 102 atoms): 839 to 1,521 s each on 16 vCPUs (AMD EPYC, Intel Xeon).", "HSE06 levels in VASP, 4 runs (98 to 102 atoms): 233 to 1,281 s each on 16 vCPUs (AMD EPYC, Intel Xeon).", "r²SCAN optical spectrum in VASP, 4 runs (98 to 102 atoms): 783 to 1,015 s each on 16 vCPUs (AMD EPYC, Intel Xeon).", "r²SCAN response to a field in VASP, with no result: 101 s on 16 vCPUs (Intel Xeon)."]}